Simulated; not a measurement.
{"formula": "Sr2BiV3O11", "space_group": "P-1", "property": "dielectric response", "method": {"name": "r²SCAN perturbation theory, at 0 K", "program": "dft", "known_error": "In our tests of r²SCAN on salts of Pb or Bi, without spin–orbit coupling, the static permittivity was typically 17% from the measured one and up to 68% (12 crystals), and no electronic permittivity under 10 was compared with a measurement."}, "notes": ["The indices and the reflectance, at normal incidence, hold well below the gap and above the vibrations, and the polarisability is by Clausius and Mossotti's relation. A single permittivity is a mean over directions, and the single index and the reflectance follow from the mean electronic permittivity. The principal indices are listed lowest first, and the birefringence is their spread.", "Tensors have x along a and y in the plane of a and b, and a Born tensor is that of the atom at its site's listed position, with a row for each direction of the field. An element's sites are numbered in the structure's order.", "The listed frequencies are harmonic, at Γ and transverse, with each degenerate set given once. Stability away from Γ wasn't calculated."], "caution": "Some of these results are doubtful; see the notes after them.", "values": {"static_permittivity": 17.1, "electronic_permittivity": 4.07, "ionic_permittivity": 13.0, "refractive_index": 2.02, "principal_refractive_indices": [1.973, 2.034, 2.045], "birefringence": 0.072, "reflectance_below_the_gap": 0.114, "electronic_polarisability_Å3_per_formula_unit": 29.7, "static_permittivity_tensor": [[18.5, 0.3, -0.3], [0.3, 19.7, -1.3], [-0.3, -1.3, 13.1]], "electronic_permittivity_tensor": [[4.01, 0.04, 0.12], [0.04, 4.17, -0.01], [0.12, -0.01, 4.04]], "born_charges_e": [{"site": "Sr1", "mean": 2.83, "tensor": [[2.92, 0.08, 0.04], [0.01, 2.87, -0.03], [0.22, -0.08, 2.71]]}, {"site": "Sr2", "mean": 2.79, "tensor": [[3.03, 0.01, -0.09], [-0.17, 2.88, 0.11], [-0.28, 0.16, 2.45]]}, {"site": "Bi", "mean": 5.26, "tensor": [[5.2, -0.04, 0.4], [0.59, 5.46, 0.2], [0.45, -0.19, 5.13]]}, {"site": "V1", "mean": 3.48, "tensor": [[3.67, 0.38, 0.81], [0.09, 3.52, -0.07], [0.27, -0.28, 3.25]]}, {"site": "V2", "mean": 3.79, "tensor": [[3.91, 0.2, 0.24], [0.09, 3.39, -0.08], [-0.11, 0.51, 4.06]]}, {"site": "V3", "mean": 4.0, "tensor": [[3.05, -0.05, -0.64], [-0.41, 4.55, -0.14], [0.01, -0.11, 4.39]]}, {"site": "O1", "mean": -2.24, "tensor": [[-3.65, -1.62, -0.43], [-1.01, -1.71, -0.47], [-0.55, -0.59, -1.36]]}, {"site": "O2", "mean": -1.71, "tensor": [[-1.21, 0.44, 0.24], [0.56, -1.5, -0.58], [0.45, -0.71, -2.43]]}, {"site": "O3", "mean": -1.64, "tensor": [[-2.34, -0.84, 0.11], [-1.1, -1.47, 0.19], [-0.05, 0.05, -1.1]]}, {"site": "O4", "mean": -1.64, "tensor": [[-1.9, 1.0, -0.29], [1.02, -2.04, 0.43], [-0.43, 0.44, -0.99]]}, {"site": "O5", "mean": -1.71, "tensor": [[-1.03, -0.52, 0.47], [-0.42, -2.14, 0.96], [0.5, 1.16, -1.97]]}, {"site": "O6", "mean": -1.77, "tensor": [[-1.82, -0.9, 0.49], [-0.94, -2.27, 0.44], [0.46, 0.38, -1.22]]}, {"site": "O7", "mean": -2.32, "tensor": [[-0.81, 0.04, -0.13], [0.32, -4.55, 1.54], [-0.18, 1.22, -1.59]]}, {"site": "O8", "mean": -2.49, "tensor": [[-3.56, 1.41, -0.56], [0.98, -1.71, 0.22], [-0.31, 0.36, -2.21]]}, {"site": "O9", "mean": -2.32, "tensor": [[-2.26, -0.48, -1.66], [-0.59, -1.03, -0.65], [-1.74, -0.7, -3.67]]}, {"site": "O10", "mean": -2.09, "tensor": [[-1.18, 0.16, 0.41], [0.1, -0.86, -0.79], [0.57, -0.92, -4.23]]}, {"site": "O11", "mean": -2.2, "tensor": [[-2.01, 0.72, 0.59], [0.88, -3.38, -1.27], [0.73, -0.69, -1.22]]}], "infrared_active_frequencies_cm-1": [60, 73, 74, 82, 96, 97, 110, 122, 124, 128, 136, 148, 151, 164, 168, 171, 179, 195, 201, 215, 219, 238, 253, 285, 291, 323, 325, 332, 349, 353, 365, 382, 404, 411, 428, 440, 591, 675, 742, 783, 804, 836, 849, 851, 875, 906, 919, 945], "permittivity_that_each_adds": [0.7, 0.34, 0.79, 0.54, 0.46, 0.51, 0.68, 1.14, 0.71, 0.62, 1.24, 1.03, 0.42, 0.38, 0.47, 0.35, 0.24, 0.09, 0.09, 0.11, 0.11, 0.02, 0.02, 0.01, 0.07, 0.13, 0.02, 0.09, 0.03, 0.04, 0.01, 0.02, 0.05, 0.01, 0.02, 0.01, 0.01, 0.31, 0.33, 0.35, 0.11, 0.04, 0.07, 0.04, 0.03, 0.05, 0.0, 0.05], "other_optical_frequencies_cm-1": [47, 54, 65, 81, 85, 90, 98, 101, 110, 115, 123, 124, 132, 135, 139, 152, 163, 166, 176, 184, 191, 202, 209, 225, 246, 254, 286, 297, 315, 335, 345, 353, 362, 367, 372, 399, 411, 427, 439, 596, 685, 726, 781, 797, 822, 852, 867, 884, 917, 927, 961], "highest_polar_longitudinal_frequency_cm-1": 985}, "structure": {"cell": {"a": 6.984, "b": 7.009, "c": 10.225, "alpha": 98.87, "beta": 95.76, "gamma": 92.54}, "sites": [["Sr", "2i", 0.147, 0.2543, 0.4761], ["Sr", "2i", 0.1583, 0.6079, 0.8646], ["Bi", "2i", 0.3468, 0.076, 0.1406], ["V", "2i", 0.1392, 0.1114, 0.8351], ["V", "2i", 0.3423, 0.7634, 0.5391], ["V", "2i", 0.3683, 0.5769, 0.237], ["O", "2i", 0.0451, 0.0578, 0.2327], ["O", "2i", 0.084, 0.2584, 0.9726], ["O", "2i", 0.1634, 0.4655, 0.2633], ["O", "2i", 0.1861, 0.9139, 0.489], ["O", "2i", 0.2002, 0.2576, 0.7301], ["O", "2i", 0.1998, 0.6041, 0.5986], ["O", "2i", 0.3276, 0.7493, 0.1375], ["O", "2i", 0.3285, 0.9719, 0.8927], ["O", "2i", 0.4686, 0.1264, 0.3506], ["O", "2i", 0.4734, 0.6596, 0.4055], ["O", "2i", 0.4926, 0.4026, 0.1561]], "relaxed_in": "r²SCAN", "starting_structure": "a calculated one from the Materials Project"}, "ground_state": {"method": "r²SCAN", "program": "dft", "energy_above_hull_meV_per_atom": 0, "magnetic_order": "none"}, "notes_on_the_results": {"notes": ["The k-mesh may be coarse for the vibrations. It wasn't refined further, since a small error in their forces would change the static permittivity by under 4%.", "Of the 13.0 that the ions add to the mean permittivity, 1.24 comes from the vibration at 136 cm⁻¹ (kinetic energy 50% O, 31% Sr and 12% V) and 1.14 from that at 122 cm⁻¹ (55% O, 25% V and 13% Sr). The lowest vibration that adds 0.1 or more is at 60 cm⁻¹ (44% Sr, 30% Bi and 20% O), and adds 0.70. The polar vibrations' mean frequency, weighted by what each adds and taken over inverse squares, is 114 cm⁻¹.", "The lowest optical vibration's kinetic energy is 70% Bi and 19% O, and the highest one's 80% O and 20% V.", "The structure's symmetry forbids piezoelectricity.", "The remaining notes are on the crystal's structure and ground state.", "Without spin–orbit coupling, a wide gap in r²SCAN of an oxide of Bi is typically within about 10% of the measured edge of absorption."]}, "run_times": {"this_property": ["r²SCAN DFPT Γ-point phonons, permittivity and Born charges with their ground state (34 atoms, 24 k-points, further k-points of its own for the field's response): 2.3 min on 16 vCPUs (Intel Xeon)."]}}